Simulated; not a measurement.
{"step": "Ru(tmm)(CO)3* → Ru(CH2C(CH)CH2)(CO)3* + H*", "covered_by": "Al*, 24 in the cell, or 14.9 a nm²", "abbreviations": {"tmm": "trimethylenemethane, C4H6"}, "face": "RuAl(100)", "about": "Part of a network of reactions for the thermal atomic layer deposition of RuAl on itself. The slab was cut from the crystal at rev-vdW-DF2's lattice (a = 2.993 Å), and is 8.8 Å thick, with its lowest 57% of atoms held and Al outermost. In rev-vdW-DF2 it had the lowest surface energy of 8 endings of 5 low-index faces that aren't polar, each in its smallest cell, at chemical potentials midway between those of the film's equilibria with its two neighbouring solids. In rev-vdW-DF2's tests of this slab with Cl, CO and an adatom, a finer k-mesh than the energies' moved an energy of adsorption by up to 0.02 eV (0.9%), a wider cell (where the site was the same) by 0.02 eV (0.9%), and more held layers by 0.02 eV (1.2%), where the percentages are of those energies' mean size.", "method": "Plane-wave PAW DFT in our DFT code. rev-vdW-DF2 made the structures and vibrations, from starts that learned potentials proposed, and r²SCAN+rVV10, optB88-vdW and RPBE are single points on those structures. optB88-vdW is close kin to rev-vdW-DF2, so their agreement shows little. RPBE has no dispersion, so it binds large fragments too weakly, to the slab and to each other. A star marks what is adsorbed. Energies are electronic, with no zero-point energy unless they say so. PET-MAD ran with D3 dispersion. The slab is Al72Ru54, with its lowest 72 atoms held, in a cell of 1.61 nm² by 30 Å, with a dipole correction. Its k-mesh is 2×2 shifted for structures and 3×3 for energies, which are extrapolated from a Gaussian smearing of 0.2 eV. Each energy had a search for lower electronic states. rev-vdW-DF2's also tested for a magnet, and the other methods have spin only where it found one. In a bond or a structure the slab's atoms are marked (s) and the layer's (l), and z is from the slab's highest atom under the layer alone. Atoms count as bonded within 1.22 times the sum of their covalent radii plus 0.1 Å, and hollows of different stacking aren't told apart. Wavenumbers are with the slab held still, so by the reduced mass the stretch of a bond to one of its atoms is too low, by up to about half where that atom is much the lighter. The layer is held still too, so the stretch of a heavy atom's bond to one of its light atoms can be several times too low. The layer serves as the surface. Its atoms stay near their places in the lowest arrangement found in which all touch the slab, and none of the slab's moves by over about 1.8 Å. Each energy is taken against that layer alone. Whatever the equation names is added to the whole layer. Whether such a layer would form, or last at a process's temperature, isn't tested here. Each reactant and product is at its lowest found, in a cell of its own with the whole layer.", "the_layer_alone_in_rev-vdW-DF2": {"copies_by_their_bonds": {"Al to 4 Al and 1 Ru": 12, "Al to 4 Al": 6, "no bond to the slab": 6}, "contacts_of_bonding_length_between_copies": {"Al–Al": 60}}, "search": "The learned potential PET-MAD began 18 scans and 40 guesses with the bonds half made, and refined the lowest. Another search began from a low pose of Ru(tmm)(CO)3* that DFT had relaxed. DFT tried only the lowest few paths, and a lower one may exist. Moves between sites are taken to be faster than the step.", "known_errors": ["Against 15 barriers of small molecules on Ru, Rh, Ir and NiAl, derived from measurements (three are those of functionals that match molecular beams, one of them RPBE), the mean absolute error was 0.41 eV (46% of the mean size) in rev-vdW-DF2, 0.50 (55%) in r²SCAN+rVV10, 0.35 (39%) in optB88-vdW and 0.16 (18%) in RPBE. On average rev-vdW-DF2 put the 7 from the gas 0.56 eV (77%) too low, the 5 splittings on the surface 0.29 eV (31%) too low and the 3 recombinations 0.28 eV (22%) too high. In rev-vdW-DF2, 29 differences between them of over 0.2 eV (0.87 on average) were 58% off, and 86% had the right sign. So rev-vdW-DF2 missed our pass mark (0.2 eV and 25%, with differences under 50% off and 85% right in sign). RPBE met it. Trends between faces are barely tested. No measured case had a halogen, a precursor or a large ligand, or was on Mo or a silicide.", "In all 26 whole reactions that were checked against tabulated enthalpies (of metal halides, carbonyls and RuO₄), all four methods put the way from the gaseous precursor to the film too far uphill, by a mean 1.6 to 1.9 eV a molecule (47% to 57% of the mean size). Their spread doesn't show this error, and how it's shared among the steps is unknown.", "That check is of clean faces. Among spectators only two values were checked, water's binding among O on Ru and CO's barrier to burning among O on Rh (with 0.44 of a layer, against the measured 0.5), and the mean absolute error was 0.18 eV (20% of the mean size) in rev-vdW-DF2, 0.33 (37%) in r²SCAN+rVV10, 0.18 (21%) in optB88-vdW and 0.27 (30%) in RPBE. These are too few for a pass.", "A lower arrangement may exist. A fragment that is no step's reactant has seldom had such a start.", "Of 161 random states and tops on covered faces, a search twice as long from another seed found one lower by over 0.1 eV for 29 (18%), by 1.12 eV at most, and only a higher one for 25. It found one for 1 of the 2 that had none.", "In 14 random cases with no spin in the narrower cells, VASP's r²SCAN+rVV10 gave the saddles' heights over their two ends within 0.008 eV of this program's on average (1.0% of their mean size), and 0.04 eV at worst."], "outcome": "The top is a saddle that was converged on DFT's forces, with a negative curvature along its mode. DFT relaxations from its two sides gave the structures before and after it. Those could stop at 0.05 eV/Å, so either may be a shelf and no true minimum.", "top_above_the_reactants_eV": {"covered": {"rev-vdW-DF2": 2.19, "r²SCAN+rVV10": 2.55, "optB88-vdW": 2.24, "RPBE": 0.77, "range": "1.78 eV, 92% of their mean size (0.36 eV without RPBE)"}, "clean": {"r²SCAN+rVV10": 1.33, "optB88-vdW": 1.34, "RPBE": 1.46}}, "top_above_the_free_molecule_eV": {"covered": {"rev-vdW-DF2": -0.1, "r²SCAN+rVV10": -0.16, "optB88-vdW": -0.3, "RPBE": 1.21, "range": "1.51 eV, 341% of their mean size (0.20 eV without RPBE)", "signs": "differ, but only by RPBE's"}, "clean": {"r²SCAN+rVV10": -0.2, "optB88-vdW": -0.37, "RPBE": 1.2}}, "rise_of_the_top_from_the_clean_face_eV": {"r²SCAN+rVV10": 0.04, "optB88-vdW": 0.07, "RPBE": 0.01, "signs": "too near zero to tell"}, "rates": {"about": "By transition-state theory, at kT/h over the highest in free energy of the top and the two sides, with no tunnelling, diffusion or count of equivalent paths. Where two fragments meet, a constant is per site, and is to be multiplied by both coverages. The adsorbate's atoms vibrate harmonically on a rigid slab, with imaginary modes and those under 50 cm⁻¹ raised to that, which understates the entropy of what is loosely bound. They leave out the layer's own vibrations and the entropy of its arrangements. The products apart have no energy here, so no rise to them is counted.", "°C": [200, 300, 400], "forward": {"rev-vdW-DF2_zero_point_change_to_the_top_eV": -0.15, "rev-vdW-DF2_prefactor_over_the_top_at_300_°C_per_s": "5.6e+15", "log10_rate_constant_per_s": {"rev-vdW-DF2": [-6.1, -2.1, 0.6], "r²SCAN+rVV10": [-10.0, -5.4, -2.1], "optB88-vdW": [-6.7, -2.6, 0.2], "RPBE": [9.0, 10.3, 11.2], "range": [19.0, 15.7, 13.3], "range_without_RPBE": [3.9, 3.3, 2.7]}}, "from_the_gas": {"about": "Of an ideal gas that is trapped at every collision, and then either leaves or takes this step, on 15 sites a nm².", "collisions_per_site_and_s_at_10_Pa": [5200.0, 4700.0, 4400.0], "log10_chance_per_collision": {"rev-vdW-DF2": [-1.8, -2.2, -2.4], "r²SCAN+rVV10": [-1.1, -1.6, -1.9], "optB88-vdW": [-0.2, -0.6, -0.9], "RPBE": [-15.8, -13.7, -12.2], "range": [15.6, 13.1, 11.3], "range_without_RPBE": [1.6, 1.6, 1.5]}}}, "in_rev-vdW-DF2": {"apart": {"Ru(tmm)(CO)3*": "Ru to 3 Al; C to 1 Al (×2); C to 3 Al (×2); O to 2 Al (×2)"}, "along_the_path": {"before": {"eV_against_the_top_on_the_structures_mesh": -2.16, "parting_C6–H8_Å": 1.1, "bonded": "Ru to 2 Al; C to 1 Al (×2)"}, "top": {"eV_against_the_top_on_the_structures_mesh": 0.0, "parting_C6–H8_Å": 1.58, "bonded": "Ru to 1 Al; C to 1 Al (×2); H to 1 Al"}, "after": {"eV_against_the_top_on_the_structures_mesh": -0.89, "parting_C6–H8_Å": 3.18, "bonded": "Ru to 1 Al; C to 1 Al (×2); H to 1 Al"}}, "at_the_top": {"bonds_to_the_slab_Å": {"Ru1–Al(l)": [2.69], "C2–Al(l)": [2.02], "C6–Al(l)": [1.98], "H8–Al(l)": [1.8]}, "own_bonds_Å": {"Ru1–C5": 2.37, "C2–C5": 1.5, "C5–C6": 1.45, "Ru1–C9": 2.31, "C5–C9": 1.42, "Ru1–C12": 1.9, "C12–O13": 1.16, "Ru1–C14": 1.93, "C14–O15": 1.16, "Ru1–C16": 1.9, "C16–O17": 1.16}, "bader_charge_e": -2.14, "bader_charges_e": {"Ru1": 0.4, "C2": -0.6, "C5": -0.05, "C6": -0.73, "C9": -0.13, "C12": 0.87, "O13": -1.13, "C14": 0.92, "O15": -1.11, "C16": 0.82, "O17": -1.15}, "work_function_eV": {"the_layer_alone": 4.27, "with_it": 4.42}, "wavenumbers_cm-1": "954i 28 35 51 59 70 73 96 108 119 124 164 254 320 333 346 367 391 402 436 465 471 475 501 515 555 563 595 610 646 815 837 871 939 967 1021 1043 1087 1135 1269 1331 1385 1460 1912 1948 1990 2892 2975 3033 3042 3124", "structure_Å": "Ru1 0.00 0.00 5.61; C2 -0.59 3.26 4.79; H3 -0.10 4.26 4.80; H4 -1.55 3.38 5.33; C5 0.32 2.34 5.54; C6 1.56 1.89 4.94; H7 2.33 1.50 5.61; H8 2.47 3.09 4.46; C9 0.00 1.94 6.86; H10 -0.96 2.26 7.27; H11 0.79 1.79 7.59; C12 -1.84 -0.28 5.98; O13 -2.93 -0.46 6.31; C14 1.09 -0.54 7.11; O15 1.65 -0.98 8.01; C16 0.39 -1.73 4.95; O17 0.69 -2.85 4.78; Al(l) -0.87 -0.07 3.06; Al(l) -0.90 2.82 2.85; Al(l) 1.43 1.42 3.02; Al(l) 3.58 3.81 3.24"}}, "notes": ["Ru(tmm)(CO)3* is bound differently on the clean face (Ru to 1 Al; C to 1 Al; O to 1 Al (×2)), so the two faces' values are of unlike states.", "The two faces' tops are bound in unlike ways, so their difference includes a change of path.", "In RPBE the reactant lies above the free molecule at this structure, so barriers and rates from that state mean little there."], "doubts": ["Some of these results are doubtful; see the notes after them."], "notes_on_the_results": {"doubts": ["Ru(tmm)(CO)3* moves an atom of the slab or the layer by 0.94 Å, so it doesn't simply lie on the face as that was cut.", "In rev-vdW-DF2 1 of 5 starts of Ru(tmm)(CO)3* didn't stay as they were. The lowest of those moved an atom of the surface by 2.0 Å, 0.41 eV above the given state.", "The top moves an atom of the slab or the layer by 1.59 Å, so it doesn't simply lie on the face as that was cut.", "The layer itself may not last. In rev-vdW-DF2 a structure of it in which a copy rose out of contact with the slab lay 0.27 eV lower, and was set aside."]}, "run_times": ["a search for a fragment's layers with the learned potential PET-MAD (162 atoms): 1,801 s on 16 vCPUs (AMD EPYC).", "anneals by molecular dynamics, and relaxations with a learned potential, and not DFT (150 atoms): 136 s on one shared H100.", "relaxations with a learned potential, and not DFT (150 atoms): 1 s on one shared H100.", "rev-vdW-DF2 relaxation of a slab in our DFT code, 5 runs (150 atoms): 68 to 247 s each on 16 vCPUs (AMD EPYC, Intel Xeon).", "rev-vdW-DF2 single point on a slab in our DFT code, with a search for lower electronic states, 4 runs (150 to 167 atoms): 82 to 646 s each on 16 vCPUs (AMD EPYC, Intel Xeon).", "a search for a fragment's poses with the learned potential PET-MAD (167 atoms): 2,856 s on 16 vCPUs (AMD EPYC).", "a search for a step's saddles with the learned potential PET-MAD, 2 runs (167 atoms): 1,176 to 3,580 s each on 16 vCPUs (AMD EPYC, Intel Xeon).", "rev-vdW-DF2 search for a saddle and its ends in our DFT code, with the learned potential PET-MAD choosing the steps, 2 runs (167 atoms): 5,293 to 7,594 s each on 16 vCPUs (Intel Xeon).", "r²SCAN+rVV10 single point on a slab in our DFT code, with a search for lower electronic states, 2 runs (150 to 167 atoms): 363 to 655 s each on 16 vCPUs (Intel Xeon).", "optB88-vdW single point on a slab in our DFT code, with a search for lower electronic states, 2 runs (150 to 167 atoms): 87 to 132 s each on 16 vCPUs (AMD EPYC).", "RPBE single point on a slab in our DFT code, with a search for lower electronic states, 2 runs (150 to 167 atoms): 87 to 90 s each on 16 vCPUs (AMD EPYC, Intel Xeon).", "rev-vdW-DF2 force constants of an adsorbate by finite differences in our DFT code, 3 runs (167 atoms): 1,079 to 1,755 s each on 16 vCPUs (AMD EPYC, Intel Xeon)."]}